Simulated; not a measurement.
{"formula": "CaY4Bi5", "space_group": "Immm", "property": "optical response and colour of a metal", "method": {"name": "r²SCAN+rVV10", "program": "dft", "known_error": "In our tests on 21 metals, its reflectance near 633 nm missed the measured one by 4 percentage points in the median, but by 19 to 28 in copper, TiN and AuAl₂, and in an earlier test by 38 in VN."}, "notes": ["The spectrum is that of independent particles, without local fields or spin–orbit coupling. The free electrons' damping isn't calculated, but taken as 0.1 eV. The transitions between bands are smeared by 0.1 eV, and their lifetimes, which would smooth peaks and dips, are left out.", "A reflectance is a flat surface's at normal incidence, and the colour is that of its mirror reflection in daylight. They and ε are means over polarisations. The film is free-standing and has that mean ε, and the sunlight is AM1.5G. The sphere is far smaller than the wavelength, and a value for a range is a mean over photon energy. The dip is the lowest clear local minimum from 390 to 750 nm, and its place is only rough.", "The lowest plasmon is taken as the first energy at which ε₁ rises through zero with an ε₂ under 2, or under 5 if that zero is sharp. The strongest peak of energy loss can lie far higher. Over 8 eV ε₁ often grazes zero, so the plasmon can be many eV wide, and another zero could have counted. Its energy hasn't been tested against measurement."], "structure": {"cell": {"a": 4.466, "b": 6.312, "c": 22.418}, "sites": [["Ca", "2a", 0, 0, 0], ["Y", "4i", 0, 0, 0.2004], ["Y", "4i", 0, 0, 0.4014], ["Bi", "2d", 0.5, 0, 0.5], ["Bi", "4j", 0.5, 0, 0.1033], ["Bi", "4j", 0.5, 0, 0.3005]], "relaxed_in": "r²SCAN+rVV10", "starting_structure": "a calculated one from the Alexandria database"}, "values": {"unscreened_plasma_energy_of_free_electrons_eV": 2.59, "least_unscreened_plasma_energy_over_polarisations_eV": 2.12, "polarisation_of_plasmon_and_onset": "along a", "lowest_plasmon_eV": 14.49, "interband_onset_eV": null, "reflectance_percent": {"450 nm": 37, "550 nm": 33, "633 nm": 34, "650 nm": 35}, "permittivity_at_633_nm": {"ε1": 5.1, "ε2": 8.8}, "dip_in_reflectance": {"wavelength_nm": 520, "reflectance_percent": 32}, "interband_ε2": {"0.5 eV": 12, "0.75 eV": 14, "1 eV": 15, "1.25 eV": 16, "1.5 eV": 12, "2 eV": 8.4, "3 eV": 12, "5 eV": 8.4}, "colour_CIELAB": {"L*": 64, "a*": 3, "b*": -5, "C*": 6}, "sunlight_absorbed_by_an_opaque_piece_percent": 60, "daylight_through_a_10_nm_film_percent": 45, "width_of_hyperbolic_range_eV": 0.0, "absorption_of_a_small_sphere_in_water_um2_per_um3": {"400 to 700 nm": 13, "700 to 1350 nm": 7.4}, "mean_interband_ε2_from_800_to_2500_nm": 14}, "ground_state": {"method": "r²SCAN+rVV10", "program": "dft", "energy_above_hull_meV_per_atom": 25, "magnetic_order": "none"}, "notes_on_the_results": {"notes": ["The free electrons' plasma energy is 2.59 eV (2.8 along a, 2.8 along b and 2.1 along c). The plasmon is given for light polarised along a, where the crystal conducts best. That polarisation's ε₁ first rises through zero at 0.57 eV, but with an ε₂ of 16 that is too damped to count as a plasmon. The lowest zero that is sharp, or has little loss, is the plasmon at 14.49 eV.", "Up to 8 eV, the mean ε₂ of the transitions between bands has local peaks of 17 at 1.2 eV and 12 at 3.5 eV. For light polarised along a, the ε₂ of the transitions between bands is already over 1 at 0.3 eV, the lowest energy that is looked at, so no onset is given. A clear window, in which it stays under 1 just above the plasmon, is looked for only where the plasmon lies under 5 eV.", "At 633 nm, depending on the polarisation, it reflects 33% along a, 36% along b and 33% along c, a contrast of 3 points.", "The absorption of a small sphere of it in water has no strong, clear peak between 0.5 and 5 eV, but rises to 57 μm² per μm³ by 5 eV. The sphere's plasmon needs ε₁ near −3.5 and a small ε₂.", "From 5.13 eV to 5.36 eV, ε₁ is negative for one polarisation and positive for another, and that is the widest of several such stretches. But to count as hyperbolic it has to be larger in size than ε₂ in both, and no such range is 0.05 eV wide. Within that stretch it comes nearest at 5.24 eV, where ε is −0.87 + 8.8i along a, 0.16 + 8.0i along b and −0.52 + 7.9i along c."]}, "run_times": {"this_property": ["r²SCAN+rVV10 single point with independent-particle optics (10 atoms, 240 k-points, 120-point k-mesh for the optics, 175 bands, k·p interpolation between the k-points): 43 s on 16 vCPUs (AMD EPYC)."]}}